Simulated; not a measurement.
{"property": "binding energies and charge levels of a defect pair", "host": "monoclinic HfO₂", "formula": "HfO2", "space_group": "P2_1/c", "defect": "C on a site of O next to Si on a site of Hf", "symbol": "C_O–Si_Hf", "method": "The defects' values and the gaps are calculated by DFT, and not measured. The main ones are the hybrid HSE06's, with PBE0's and r²SCAN's beside them where those were obtained. The program is the DFT code, a plane-wave PAW code, at 420 eV, with one mean-value k-point in each supercell. In every functional the cell is held at r²SCAN's lattice, and the host's sites and the distances between them are r²SCAN's. At each charge r²SCAN relaxed many starts in the small cell (sites, bonds made or broken, spins and random moves), and the best of those in the main cell. HSE06 then relaxed the best few at the charges that might be stable, with further starts where a carrier might settle on one atom. PBE0, whose gap is wider, relaxed HSE06's lowest states again. Charged cells have Kumagai and Oba's correction (Phys. Rev. B 89, 195205), by our own code, with the static permittivity. Band edges are the perfect crystal's in the same functional, a hybrid's from a coarse mesh plus r²SCAN's change to a fine one, and they aren't shifted to the measured gap. As a check of the size, r²SCAN's lowest structures were relaxed again in the large cell. There is no spin–orbit coupling, dispersion term or vibrational energy. Each run's spin is collinear and fixed. Open shells with no net spin were tried only on dangling bonds in a covalent crystal, or where some moments had turned over by themselves. Holes on separate anions were mostly tried only with parallel spins, so their net spin is undecided.", "known_error": "Against 60 measured levels of pairs, most of them in Si and none a deep one in an oxide, this method's HSE06 missed by 0.09 eV on average and by at most 0.42, so close levels or spins may be in the wrong order, and 14 of the 60 came out metastable or at or beyond a band's edge. Against 18 measured binding energies HSE06 missed by 0.21 eV on average and by at most 0.74, nearly always binding too strongly. Other functionals' values weren't checked against measurements. Levels in wide-gap oxides and nitrides are probably less sure, since they move with the share of exact exchange. The large cell moved about 95% of r²SCAN's levels and bindings by 0.09 eV or less, though it tends to move a layered host's further. Searching 61 defects again, with three times the random moves, found a lower state in HSE06 for 5 of them, by 0.2 to 0.5 eV, and at 7 of 183 stable charges.", "definitions": "The two parts are nearest neighbours of their kinds of site, except where an atom has left its site and joins them, and an interstitial lies beside its partner or on an atom beside it. A binding energy is the separate parts' energy less the pair's, so it's positive where they attract. At a fixed charge the parts share it in the cheapest way that their counted states allow, which may leave a hole (h⁺) or an electron (e⁻) to the crystal. At a given Fermi level each has its own stable charge, and electrons come and go at that level. A neutral defect is the lowest of its neutral state and its charged ones with their carriers given to the crystal, at the band's edge or self-trapped. Each charge has the lowest sites, shape and spin that were found for it, so a level may join states on unlike sites. Levels are thermodynamic. Stable charges, structures and unlabelled values are HSE06's. A level at or just beyond an edge is of a localised state, and may lie inside the real gap, above all where HSE06's is too narrow. Another functional's values are for the same charges, from its own valence band, and may lie outside its own gap. They're left out where no such state was obtained in it, or its lowest isn't counted. A state isn't counted if a carrier has over 30% of its weight spread on the far half of the atoms, so shallow, hydrogen-like levels are missing, and such a donor or acceptor shows as charged across the gap. Nor is one in which the host breaks down at an extreme charge, by joining its anions with more holes than the parts bring or by further atoms leaving their sites, though most that have a milder charge's shape do count, as do most pairs with v_O at +2. Such states weren't searched in full. A state's energy is its cell's less the perfect cell's, with its electrons exchanged at the valence band's top and no reservoir for its atoms. Its nearest atoms are in Å from its middle. An atom's moment is the spin in its share of the cell, which can be a neighbour's dangling bond's. A small v is a vacancy.", "notes_with_values_in_HSE06_unless_they_name_another_method": ["Some of these results are doubtful; see the notes after them."], "band_gap_eV": {"HSE06": 5.69, "PBE0": 6.45, "r2SCAN": 4.59}, "binding_energies": {"at_fixed_charge": [{"reaction": "C_O(+6) + Si_Hf(0) → C_O–Si_Hf(+6)", "binding_eV": {"HSE06": 2.62, "PBE0": 2.62, "r2SCAN": 2.51, "r2SCAN_in_the_large_cell": 2.56}}, {"reaction": "C_O(+4) + Si_Hf(0) → C_O–Si_Hf(+4)", "binding_eV": {"HSE06": 2.97, "PBE0": 2.98, "r2SCAN": 2.87, "r2SCAN_in_the_large_cell": 2.83}}, {"reaction": "C_O(+3) + Si_Hf(0) → C_O–Si_Hf(+3)", "binding_eV": {"HSE06": 3.04, "PBE0": 3.04, "r2SCAN": 2.89, "r2SCAN_in_the_large_cell": 2.85}}, {"reaction": "C_O(+2) + Si_Hf(0) → C_O–Si_Hf(+2)", "binding_eV": {"HSE06": 3.32, "PBE0": 3.32, "r2SCAN": 3.09, "r2SCAN_in_the_large_cell": 3.04}}, {"reaction": "C_O(-2) + Si_Hf(0) → C_O–Si_Hf(-2)", "binding_eV": {"HSE06": 1.33, "PBE0": 1.34, "r2SCAN": 1.3, "r2SCAN_in_the_large_cell": 1.31}}], "by_fermi_level_in_HSE06": [{"fermi_level": "the host's own trapped hole's", "reaction": "C_O(+6) + Si_Hf(+1) + e⁻ → C_O–Si_Hf(+6)", "binding_eV": {"HSE06": 2.03}}, {"fermi_level": "mid-gap", "reaction": "C_O(+3) + Si_Hf(0) + e⁻ → C_O–Si_Hf(+2)", "binding_eV": {"HSE06": 3.22}}, {"fermi_level": "the conduction band's bottom", "reaction": "C_O(-2) + Si_Hf(-2) → C_O–Si_Hf(-2) + 2 e⁻", "binding_eV": {"HSE06": -0.35}}], "between_neutral_defects_in_HSE06": {"binding_eV": {"HSE06": 2.19}, "with_their_carriers_in_the_crystal": []}}, "stable_charges_in_HSE06": [6, 4, 3, 2, -2], "charge_transition_levels": [{"transition": "(+6/+4)", "above_valence_band_eV": {"HSE06": 1.88, "PBE0": 2.26, "r2SCAN": 1.08, "r2SCAN_in_the_large_cell": 1.13}, "below_conduction_band_in_HSE06_eV": 3.8}, {"transition": "(+4/+3)", "above_valence_band_eV": {"HSE06": 2.56, "PBE0": 2.94, "r2SCAN": 1.73, "r2SCAN_in_the_large_cell": 1.75}, "below_conduction_band_in_HSE06_eV": 3.13}, {"transition": "(+3/+2)", "above_valence_band_eV": {"HSE06": 2.66, "PBE0": 3.05, "r2SCAN": 1.91, "r2SCAN_in_the_large_cell": 1.92}, "below_conduction_band_in_HSE06_eV": 3.02}, {"transition": "(+2/-2)", "above_valence_band_eV": {"HSE06": 3.42, "PBE0": 3.81, "r2SCAN": 2.59, "r2SCAN_in_the_large_cell": 2.58}, "below_conduction_band_in_HSE06_eV": 2.27}], "levels_of_metastable_charges_between": [{"transition": "(+6/+5)", "above_valence_band_eV": {"HSE06": 2.69, "r2SCAN": 1.86}, "below_conduction_band_in_HSE06_eV": 3.0}, {"transition": "(+5/+4)", "above_valence_band_eV": {"HSE06": 1.08, "r2SCAN": 0.3}, "below_conduction_band_in_HSE06_eV": 4.6}, {"transition": "(+2/+1)", "above_valence_band_eV": {"HSE06": 3.44, "PBE0": 3.82, "r2SCAN": 2.45, "r2SCAN_in_the_large_cell": 2.42}, "below_conduction_band_in_HSE06_eV": 2.25}, {"transition": "(+1/0)", "above_valence_band_eV": {"HSE06": 3.55, "r2SCAN": 2.81}, "below_conduction_band_in_HSE06_eV": 2.13}, {"transition": "(0/-1)", "above_valence_band_eV": {"HSE06": 3.34, "r2SCAN": 2.44}, "below_conduction_band_in_HSE06_eV": 2.35}, {"transition": "(-1/-2)", "above_valence_band_eV": {"HSE06": 3.35, "r2SCAN": 2.64}, "below_conduction_band_in_HSE06_eV": 2.33}], "parts_alone": {"C_O": {"stable_charges_in_HSE06": [6, 4, 3, 1, -2], "charge_transition_levels": [{"transition": "(+6/+4)", "above_valence_band_eV": {"HSE06": 2.06, "PBE0": 2.44, "r2SCAN": 1.26, "r2SCAN_in_the_large_cell": 1.26}, "below_conduction_band_in_HSE06_eV": 3.62}, {"transition": "(+4/+3)", "above_valence_band_eV": {"HSE06": 2.62, "PBE0": 3.0, "r2SCAN": 1.74, "r2SCAN_in_the_large_cell": 1.76}, "below_conduction_band_in_HSE06_eV": 3.07}, {"transition": "(+3/+1)", "above_valence_band_eV": {"HSE06": 2.87, "PBE0": 3.25, "r2SCAN": 2.06, "r2SCAN_in_the_large_cell": 2.05}, "below_conduction_band_in_HSE06_eV": 2.82}, {"transition": "(+1/-2)", "above_valence_band_eV": {"HSE06": 2.97, "PBE0": 3.36, "r2SCAN": 2.19, "r2SCAN_in_the_large_cell": 2.2}, "below_conduction_band_in_HSE06_eV": 2.72}], "levels_of_metastable_charges_between": [{"transition": "(+6/+5)", "above_valence_band_eV": {"HSE06": 2.76, "r2SCAN": 1.94}, "below_conduction_band_in_HSE06_eV": 2.93}, {"transition": "(+5/+4)", "above_valence_band_eV": {"HSE06": 1.36, "r2SCAN": 0.58}, "below_conduction_band_in_HSE06_eV": 4.32}, {"transition": "(+3/+2)", "above_valence_band_eV": {"HSE06": 2.95, "PBE0": 3.33, "r2SCAN": 2.12, "r2SCAN_in_the_large_cell": 2.11}, "below_conduction_band_in_HSE06_eV": 2.74}, {"transition": "(+2/+1)", "above_valence_band_eV": {"HSE06": 2.79, "PBE0": 3.17, "r2SCAN": 1.99, "r2SCAN_in_the_large_cell": 1.99}, "below_conduction_band_in_HSE06_eV": 2.9}, {"transition": "(+1/0)", "above_valence_band_eV": {"HSE06": 3.08, "PBE0": 3.48, "r2SCAN": 2.31, "r2SCAN_in_the_large_cell": 2.32}, "below_conduction_band_in_HSE06_eV": 2.61}, {"transition": "(0/-1)", "above_valence_band_eV": {"HSE06": 2.87, "PBE0": 3.24, "r2SCAN": 1.99, "r2SCAN_in_the_large_cell": 2.0}, "below_conduction_band_in_HSE06_eV": 2.82}, {"transition": "(-1/-2)", "above_valence_band_eV": {"HSE06": 2.96, "PBE0": 3.36, "r2SCAN": 2.26, "r2SCAN_in_the_large_cell": 2.28}, "below_conduction_band_in_HSE06_eV": 2.73}]}, "Si_Hf": {"stable_charges_in_HSE06": [1, 0, -1, -2], "charge_transition_levels": [{"transition": "(+1/0)", "above_valence_band_eV": {"HSE06": 0.7, "PBE0": 1.07, "r2SCAN": 0.11, "r2SCAN_in_the_large_cell": 0.09}, "below_conduction_band_in_HSE06_eV": 4.99}, {"transition": "(0/-1)", "above_valence_band_eV": {"HSE06": 4.7, "PBE0": 5.1, "r2SCAN": 3.89, "r2SCAN_in_the_large_cell": 3.93}, "below_conduction_band_in_HSE06_eV": 0.98}, {"transition": "(-1/-2)", "above_valence_band_eV": {"HSE06": 4.99, "PBE0": 5.39, "r2SCAN": 4.33, "r2SCAN_in_the_large_cell": 4.33}, "below_conduction_band_in_HSE06_eV": 0.69}]}}, "states": [{"method": "HSE06", "charge": 6, "stable_for_fermi_levels_eV": [0.0, 1.88], "net_spin_μB": 0, "structure": "One C lies between the sites, with 3 O at 1.27 to 1.29 Å and 2 Hf at 2.61 to 2.67 Å. One Si lies between the sites, with 4 O at 1.61 to 1.67 Å. A 7-fold site of Hf is empty, 1.45 Å from the C and 1.61 Å from the Si. A 3-fold site of O is empty, 5.16 Å from the C and 2.66 Å from the Si. The two empty sites are 3.75 Å apart. Those two atoms are 2.95 Å apart.", "energy_eV": {"HSE06": 15394.864}, "of_which_Kumagai_Oba_correction_eV": 1.884, "nearest_atoms": ["C 1.01 0.08 -2.12", "Si -0.48 -0.66 0.31", "O -0.07 0.56 -2.57", "O 1.34 -1.15 -2.12", "O 1.93 0.94 -1.84", "O -1.20 -1.18 -1.04", "O -0.74 0.92 0.50", "O 1.00 -1.33 0.62", "O -1.38 -1.50 1.44", "O 0.88 1.04 3.41", "Hf 0.28 2.30 1.81", "Hf -3.06 -0.50 2.32", "Hf -0.30 -0.13 4.63", "O -1.99 -1.09 3.98", "O 1.84 1.22 1.01", "Hf 3.39 -0.45 -3.08", "Hf 1.02 2.34 -3.53", "O -1.58 3.09 1.58", "O -1.52 1.41 5.14", "O 2.56 1.07 -4.36", "O -3.47 0.97 0.90", "O 0.74 -1.60 3.30", "O -3.85 1.05 3.48", "Hf -2.47 -2.76 -0.36"], "next_state_found": {"method": "HSE06", "higher_by_eV": {"HSE06": 0.23}, "net_spin_μB": 0, "structure": "One O lies 0.84 Å from a 7-fold site of Hf, with 1 C at 1.41 Å, 1 Si at 1.67 Å, 6 O at 2.17 to 2.65 Å and 1 Hf at 2.77 Å. One C lies between the sites, with 4 O at 1.38 to 1.41 Å and 2 Hf at 2.80 to 2.81 Å. One Si lies between the sites, with 5 O at 1.67 to 1.81 Å. A 3-fold site of O is empty, 1.80 Å from the O, 2.73 Å from the C and 2.08 Å from the Si. A 3-fold site of O is empty, 1.38 Å from the O, 2.35 Å from the C and 2.25 Å from the Si. The two empty sites are 2.83 Å apart. Of the host's other atoms, these have drawn apart: Hf–O from 2.14 to 2.87 Å."}}, {"method": "HSE06", "charge": 5, "stable_for_fermi_levels_eV": null, "net_spin_μB": 1, "structure": "One C lies between the sites, with 3 O at 1.35 to 1.37 Å and 2 Hf at 2.71 to 2.77 Å. One Si lies between the sites, with 4 O at 1.62 to 1.71 Å. A 7-fold site of Hf is empty, 1.15 Å from the C and 1.46 Å from the Si. A 3-fold site of O is empty, 4.87 Å from the C and 2.74 Å from the Si. The two empty sites are 3.75 Å apart. Those two atoms are 2.52 Å apart. Its largest moments, in μB, are 0.53 on C and 0.10 on O.", "energy_eV": {"HSE06": 15397.552}, "of_which_Kumagai_Oba_correction_eV": 1.152}, {"method": "HSE06", "charge": 4, "stable_for_fermi_levels_eV": [1.88, 2.56], "net_spin_μB": 0, "structure": "One Si lies 0.91 Å from a 7-fold site of Hf, with 4 O at 1.69 to 1.79 Å and 1 C at 1.86 Å. One C lies between the sites, with 2 O at 1.25 to 1.29 Å and 1 Si at 1.86 Å. A 3-fold site of O is empty, 2.80 Å from the Si and 2.03 Å from the C. Those two atoms are 1.86 Å apart.", "energy_eV": {"HSE06": 15398.633}, "of_which_Kumagai_Oba_correction_eV": 0.667, "nearest_atoms": ["Si 1.41 0.03 0.27", "C -0.20 0.86 -0.14", "O -0.80 1.54 0.73", "O -0.49 0.99 -1.39", "O 1.32 -1.19 1.45", "O 2.15 1.21 -0.77", "O 1.59 -1.20 -0.97", "O 1.70 1.15 1.65", "O -3.22 -1.36 -0.95", "Hf -2.50 -2.58 0.68", "Hf -2.11 -0.21 -2.20", "O -1.54 -1.59 2.25", "O 3.87 -0.86 -0.10", "O -0.76 -1.62 -2.66", "O -0.65 -3.38 0.77", "Hf 2.84 -2.49 0.59", "O -3.05 1.31 -0.86"], "next_state_found": {"method": "HSE06", "higher_by_eV": {"HSE06": 0.18}, "net_spin_μB": 0, "structure": "One C lies between the sites, with 2 O at 1.26 to 1.29 Å, 1 Si at 1.84 Å and 1 Hf at 2.61 Å. One Si lies 0.88 Å from a 7-fold site of Hf, with 4 O at 1.68 to 1.83 Å and 1 C at 1.84 Å. A 3-fold site of O is empty, 1.98 Å from the C and 2.67 Å from the Si. Those two atoms are 1.84 Å apart."}}, {"method": "HSE06", "charge": 3, "stable_for_fermi_levels_eV": [2.56, 2.66], "net_spin_μB": 1, "structure": "One Si lies 0.78 Å from a 7-fold site of Hf, with 4 O at 1.70 to 1.83 Å and 1 C at 1.84 Å. One C lies between the sites, with 2 O at 1.32 to 1.37 Å, 1 Si at 1.84 Å and 1 Hf at 2.71 Å. A 3-fold site of O is empty, 2.67 Å from the Si and 1.79 Å from the C. Those two atoms are 1.84 Å apart. Its largest moments, in μB, are 0.56 on C and 0.13 on O.", "energy_eV": {"HSE06": 15401.191}, "of_which_Kumagai_Oba_correction_eV": 0.202, "nearest_atoms": ["Si 1.38 0.08 0.27", "C -0.28 0.75 -0.14", "O -0.72 1.64 0.74", "O -0.35 1.14 -1.46", "O 1.42 -1.14 1.46", "O 2.22 1.24 -0.74", "O 1.70 -1.17 -0.95", "O 1.74 1.21 1.66", "Hf -2.38 -2.49 0.68", "O -3.14 -1.30 -0.94", "Hf -1.93 -0.11 -2.11", "O -1.45 -1.55 2.30", "O -0.64 -1.57 -2.64", "O -0.54 -3.31 0.78", "O 4.03 -0.85 -0.13", "O -2.97 1.38 -0.84", "Hf 2.94 -2.42 0.60"], "next_state_found": {"method": "HSE06", "higher_by_eV": {"HSE06": 0.25}, "net_spin_μB": 1, "structure": "One Si lies 0.71 Å from a 7-fold site of Hf, with 4 O at 1.63 to 1.96 Å and 1 C at 1.82 Å. One C lies between the sites, with 2 O at 1.35 to 1.38 Å, 1 Si at 1.82 Å and 1 Hf at 2.72 Å. A 3-fold site of O is empty, 2.49 Å from the Si and 1.94 Å from the C. Those two atoms are 1.82 Å apart. Its largest moments, in μB, are 0.64 on C."}}, {"method": "HSE06", "charge": 2, "stable_for_fermi_levels_eV": [2.66, 3.42], "net_spin_μB": 0, "structure": "One Si lies 0.69 Å from a 7-fold site of Hf, with 4 O at 1.72 to 1.85 Å and 1 C at 1.84 Å. One C lies between the sites, with 2 O at 1.42 to 1.46 Å, 1 Si at 1.84 Å and 1 Hf at 2.40 Å. A 3-fold site of O is empty, 2.58 Å from the Si and 1.54 Å from the C. Those two atoms are 1.84 Å apart.", "energy_eV": {"HSE06": 15403.852}, "of_which_Kumagai_Oba_correction_eV": -0.059, "nearest_atoms": ["Si 1.37 0.14 0.26", "C -0.35 0.63 -0.16", "O -0.69 1.65 0.77", "O -0.21 1.22 -1.48", "O 1.50 -1.08 1.47", "O 2.28 1.29 -0.72", "O 1.79 -1.13 -0.94", "O 1.79 1.27 1.67", "Hf -1.77 -0.03 -1.99", "Hf -2.28 -2.38 0.67", "O -3.12 -1.24 -0.93", "O -1.38 -1.51 2.36", "O -0.56 -1.53 -2.63", "O -0.45 -3.25 0.80", "O -2.93 1.47 -0.82", "O 4.14 -0.80 -0.12"], "next_state_found": {"method": "HSE06", "higher_by_eV": {"HSE06": 0.34}, "net_spin_μB": 0, "structure": "One C lies between the sites, with 2 O at 1.44 to 1.50 Å, 1 Si at 1.85 Å and 2 Hf at 2.47 to 2.66 Å. One Si lies 0.61 Å from a 7-fold site of Hf, with 3 O at 1.66 to 1.69 Å and 1 C at 1.85 Å. A 4-fold site of O is empty, 1.49 Å from the C and 2.74 Å from the Si. Those two atoms are 1.85 Å apart."}}, {"method": "HSE06", "charge": 1, "stable_for_fermi_levels_eV": null, "net_spin_μB": 1, "structure": "One Si lies 0.64 Å from a 7-fold site of Hf, with 3 O at 1.63 to 1.67 Å and 1 C at 1.85 Å. One C lies between the sites, with 1 O at 1.43 Å, 1 Si at 1.85 Å and 2 Hf at 2.37 to 2.75 Å. A 4-fold site of O is empty, 2.56 Å from the Si and 1.19 Å from the C. Those two atoms are 1.85 Å apart. Its largest moments, in μB, are 0.72 on C and 0.11 on O.", "energy_eV": {"HSE06": 15407.292}, "of_which_Kumagai_Oba_correction_eV": -0.114}, {"method": "HSE06", "charge": 0, "stable_for_fermi_levels_eV": null, "net_spin_μB": 0, "structure": "One Si lies 0.59 Å from a 7-fold site of Hf, with 3 O at 1.65 to 1.70 Å and 1 C at 1.81 Å. One C lies between the sites, with 1 O at 1.60 Å, 1 Si at 1.81 Å and 2 Hf at 2.25 to 2.55 Å. A 4-fold site of O is empty, 2.44 Å from the Si and 1.05 Å from the C. Those two atoms are 1.81 Å apart.", "energy_eV": {"HSE06": 15410.846}, "of_which_Kumagai_Oba_correction_eV": 0}, {"method": "HSE06", "charge": -1, "stable_for_fermi_levels_eV": null, "net_spin_μB": 1, "structure": "One Si lies 0.58 Å from a 7-fold site of Hf, with 3 O at 1.66 to 1.74 Å and 1 C at 1.85 Å. One C lies 0.48 Å from a 4-fold site of O, with 1 Si at 1.85 Å, 3 Hf at 2.33 to 2.51 Å and 6 O at 2.55 to 2.99 Å. Those two atoms are 1.85 Å apart. Its largest moments, in μB, are 0.71 on C.", "energy_eV": {"HSE06": 15414.183}, "of_which_Kumagai_Oba_correction_eV": 0.287}, {"method": "HSE06", "charge": -2, "stable_for_fermi_levels_eV": [3.42, 5.69], "net_spin_μB": 0, "structure": "One Si lies 0.57 Å from a 7-fold site of Hf, with 3 O at 1.67 to 1.79 Å and 1 C at 1.84 Å. One C lies 0.38 Å from a 4-fold site of O, with 1 Si at 1.84 Å, 3 Hf at 2.23 to 2.30 Å and 5 O at 2.73 to 2.86 Å. Those two atoms are 1.84 Å apart.", "energy_eV": {"HSE06": 15417.535}, "of_which_Kumagai_Oba_correction_eV": 0.751, "nearest_atoms": ["Si 0.52 0.53 0.55", "C -0.52 -0.53 -0.55", "O 1.87 -0.37 0.89", "O 1.12 1.97 -0.10", "O 0.60 1.16 2.22", "Hf -2.14 -1.81 0.30", "Hf -1.76 0.28 -2.27", "Hf 0.37 -2.22 -1.82", "O -1.34 1.99 -1.16", "O -1.29 -1.02 2.06", "O -2.96 -1.26 -1.63", "O -0.24 -0.89 -3.37", "O -1.81 1.89 1.77"], "next_state_found": {"method": "HSE06", "higher_by_eV": {"HSE06": 0.13}, "net_spin_μB": 0, "structure": "One C lies 0.42 Å from a 4-fold site of O, with 1 Si at 1.80 Å, 3 Hf at 2.21 to 2.24 Å and 5 O at 2.53 to 2.85 Å. One Si lies 0.77 Å from a 7-fold site of Hf, with 3 O at 1.67 to 1.72 Å and 1 C at 1.80 Å. Those two atoms are 1.80 Å apart."}}, {"method": "HSE06", "charge": -3, "stable_for_fermi_levels_eV": null, "net_spin_μB": 1, "structure": "One C lies 0.46 Å from a 4-fold site of O, with 1 Si at 1.80 Å, 3 Hf at 2.18 to 2.24 Å and 3 O at 2.52 to 2.77 Å. One Si lies 0.76 Å from a 7-fold site of Hf, with 3 O at 1.67 to 1.72 Å and 1 C at 1.80 Å. Those two atoms are 1.80 Å apart. Its largest moments, in μB, are 0.18 on Hf and 0.16 on Hf.", "energy_eV": {"HSE06": 15423.572}, "of_which_Kumagai_Oba_correction_eV": 1.364}, {"method": "HSE06", "charge": -4, "stable_for_fermi_levels_eV": null, "net_spin_μB": 0, "structure": "One C lies 0.31 Å from a 4-fold site of O, with 1 Si at 1.83 Å, 3 Hf at 2.22 to 2.24 Å and 4 O at 2.73 to 2.79 Å. One Si lies between the sites, with 2 O at 1.69 to 1.72 Å, 1 C at 1.83 Å and 1 Hf at 2.82 Å. A 7-fold site of Hf is empty, 2.00 Å from the C and 1.53 Å from the Si. Those two atoms are 1.83 Å apart.", "energy_eV": {"HSE06": 15429.003}, "of_which_Kumagai_Oba_correction_eV": 2.176}, {"method": "HSE06", "charge": -5, "stable_for_fermi_levels_eV": null, "net_spin_μB": 1, "structure": "One C lies on a 4-fold site of O, with 1 Si at 1.82 Å, 3 Hf at 2.19 to 2.23 Å and 4 O at 2.72 to 2.83 Å. One Si lies between the sites, with 2 O at 1.67 to 1.74 Å, 1 C at 1.82 Å and 1 Hf at 2.68 Å. A 7-fold site of Hf is empty, 1.98 Å from the C and 1.52 Å from the Si. Those two atoms are 1.82 Å apart. Its largest moments, in μB, are 0.36 on Hf and 0.10 on Hf.", "energy_eV": {"HSE06": 15435.18}, "of_which_Kumagai_Oba_correction_eV": 3.11}, {"method": "HSE06", "charge": -6, "stable_for_fermi_levels_eV": null, "net_spin_μB": 0, "structure": "One C lies on a 4-fold site of O, with 1 Si at 1.81 Å, 3 Hf at 2.16 to 2.21 Å and 2 O at 2.71 to 2.72 Å. One Si lies between the sites, with 2 O at 1.67 to 1.76 Å, 1 C at 1.81 Å and 2 Hf at 2.59 to 2.77 Å. A 7-fold site of Hf is empty, 1.93 Å from the C and 1.54 Å from the Si. Those two atoms are 1.81 Å apart.", "energy_eV": {"HSE06": 15441.319}, "of_which_Kumagai_Oba_correction_eV": 4.218}], "search": {"charges_tried": [-6, -5, -4, -3, -2, -1, 0, 1, 2, 3, 4, 5, 6, 7, 8], "r2SCAN_relaxations_in_the_small_cell": 927, "r2SCAN_relaxations_in_the_main_cell": 99, "HSE06_relaxations": 40}, "host_crystal": {"lattice": "relaxed in r²SCAN", "primitive_cell_Å": ["5.1140 0.0000 -0.0063", "0.0000 5.1815 0.0000", "-0.8642 0.0000 5.2243"], "atoms_Å": ["Hf 0.8923 0.2168 1.5230", "Hf 3.3574 4.9648 3.6950", "Hf 3.7896 2.8075 1.0828", "Hf 0.4602 2.3740 4.1351", "O -0.1845 3.8465 2.7241", "O 4.4343 1.3350 2.4938", "O 4.0022 1.2557 5.1060", "O 0.2476 3.9258 0.1120", "O 1.6318 0.8613 3.4243", "O 2.6180 4.3202 1.7937", "O 2.1859 3.4521 4.4058", "O 2.0639 1.7294 0.8121"], "static_permittivity_in_r2SCAN_xx_yy_zz": [19.8, 18.3, 15.0], "supercells": {"small": {"atoms": 96, "nearest_image_Å": 10.6}, "main": {"atoms": 144, "nearest_image_Å": 12.4, "matrix": [[-1, 2, -1], [1, 2, 1], [2, -1, -1]], "k_point": [0.23, -0.23, -0.208]}, "large": {"atoms": 288, "nearest_image_Å": 15.9}}}, "notes_on_the_results": {"notes_with_values_in_HSE06_unless_they_name_another_method": ["C_O–Si_Hf(+6) has rearranged so that its parts' sites are 3.75 Å apart, against 2.04 Å for the nearest such sites, so its binding and levels aren't those of a plain pair on nearest sites.", "C_O–Si_Hf(+6) fits a point charge poorly, so its correction may be off by 0.3 eV, by a rough estimate.", "C_O(+6) has more of the host's atoms off their sites than at -2, so its further carriers may be held by the rearranged host as much as by the defect.", "C_O(+6) has a charge correction of 3.3 eV, so its energy is less sure.", "C_O(+6) fits a point charge poorly, so its correction may be off by 0.2 eV, by a rough estimate.", "C_O(+2) has another spin within 0.1 eV, so its spin is undecided.", "Si_Hf(-2) has more electrons than such parts usually hold, near the conduction band, so some may be the host's own.", "In HSE06 the host traps a hole by itself, 0.10 eV from the band's edge, so a further one that a defect holds no more than 0.05 eV deeper isn't counted."]}, "run_times": ["search of many r²SCAN relaxations, four at a time, in the small cell, 18 runs (96 atoms): 2,207 to 7,843 s each on 16 vCPUs (AMD EPYC).", "r²SCAN relaxation, in the main cell, 108 runs: 79 to 583 s each on 8 vCPUs (AMD EPYC, Intel Xeon).", "HSE06 band edges, in the primitive cell (12 atoms): 17 s on 32 vCPUs (AMD EPYC).", "r²SCAN band edges, in the primitive cell, 2 runs (12 atoms): 8 to 42 s each on 32 vCPUs (AMD EPYC).", "HSE06 relaxation, in the main cell, 41 runs: 7 to 27 s each on one H100.", "r²SCAN relaxation, in the large cell: 94 s on 32 vCPUs (AMD EPYC).", "r²SCAN relaxation, in the large cell, 7 runs: 7 to 12 s each on one H100.", "PBE0 relaxation, in the main cell, 8 runs: 6 to 11 s each on one H100.", "PBE0 band edges, in the primitive cell (12 atoms): 15 s on 32 vCPUs (AMD EPYC)."]}